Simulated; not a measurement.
{"guest": "Ag", "face": "Ir(111)", "about": "Ag in place of Ir, from the face inwards. That bears on whether it gathers at the face of a growing film of Ir, or is buried in it. The face was cut from the crystal with a = 3.86 Å.", "method": "Plane-wave PAW DFT in VASP 6.6.1, with its usual datasets at 450 eV. rev-vdW-DF2 made the structures, from the proposals of the learned potential PET-MAD. RPBE, BEEF-vdW and r²SCAN+rVV10 are single points on those, with all lengths scaled to each one's own lattice. The face is an ideal one, in a small cell with no other defect, and energies are electronic unless they say otherwise. The slab is Ir54, 11.1 Å thick with its lowest 18 atoms held, in a cell of 0.58 nm² by 24.6 Å. Its k-mesh is 3×3 for structures and 4×4 shifted for energies, which are extrapolated from a Gaussian smearing of 0.2 eV, and have a dipole correction. The slab's runs have no spin, and each state was tested for a magnet from one start in rev-vdW-DF2. Against rev-vdW-DF2's, lengths are +0.7% in RPBE, +0.6% in BEEF-vdW, -0.4% in r²SCAN+rVV10. The guest is counted from solid Ag, and the atom that it replaces from solid Ir.", "search": "One Ir atom was replaced in each of 3 of its planes. At each site, PET-MAD relaxed 32 starts up to 1.5 Å off the site, and DFT the lowest one or two that stayed within 2.4 Å of it and left the other atoms on theirs. Any structure in which whole planes of the film had slid was set aside, even if lower, since these values are for the unfaulted film. The guest may be lower between the atoms, on top of the face, or where a neighbour has filled the site, none of which is sought here, and nor is any barrier.", "known_errors": ["Our check against measurements, mostly quoted ones, had only lone atoms in pure metals, with no halogen and only two on a lattice site. It added the interstitials' zero-point energies. For the deepest H's energy against the enthalpy of solution in the bulk, in 14 cases (H), rev-vdW-DF2 was off by a mean 0.11 eV (24% of their mean size), and by 21% in the changes between them, which met our mark. The first figure is 42% in RPBE, 52% in BEEF-vdW and 23% in r²SCAN+rVV10. For the face's state against the deepest, beside the enthalpy of segregation, in 15 cases (C, S, Si and H), rev-vdW-DF2 was off by a mean 0.29 eV (23% of their mean size), and by 56% in the changes between them, which missed our mark. The first figure is 25% in RPBE, 25% in BEEF-vdW and 30% in r²SCAN+rVV10. Those on a lattice site were off by 0.70 eV (50%) and 0.75 eV (79%), against measurements that we had marked beforehand as weak.", "In random samples, the differences between a case's states and tops moved by a mean 0.01 eV (1% of their mean size) and at most 0.10 eV, in 174 cases, with two more k-points each way in rev-vdW-DF2. Lone atoms' formation energies then moved by a mean 0.01 eV (1% of their mean size) and at most 0.14 eV, in 171 cases. The Bader charges' grid wasn't tested.", "Our DFT code, a second code with its own datasets, differed on the energies between states and tops by a mean 0.02 eV (1% of their mean size) and at most 0.14 eV, in 122 cases, and in r²SCAN+rVV10 by a mean 0.02 eV (1% of their mean size) and at most 0.15 eV, in 122 cases. It didn't repeat the formation energies.", "On lattice sites, a larger slab moved those differences in rev-vdW-DF2 by a mean 0.11 eV (13% of their mean size) and at most 0.53 eV, in 18 cases, and the formation energies by a mean 0.09 eV (5% of their mean size) and at most 0.59 eV, in 20 cases.", "Between the atoms, a larger slab moved those differences in rev-vdW-DF2 by a mean 0.08 eV (4% of their mean size) and at most 0.37 eV, in 9 cases, and the formation energies by a mean 0.05 eV (4% of their mean size) and at most 0.20 eV, in 9 cases.", "With three times the starts, on the same potential, 1 of 119 states and 1 of 15 tops were new or over 0.05 eV lower."], "sites": [{"site_under_the_outermost_atoms_Å": 0.0, "the_guest_lies": "in the site", "formation_energy_eV": {"rev-vdW-DF2": 0.14, "RPBE": 0.2, "BEEF-vdW": 0.19, "r²SCAN+rVV10": 0.18, "range": "0.06 eV, 34% of their mean size", "signs": "agree"}, "energy_over_that_at_4.4_Å_eV": {"rev-vdW-DF2": -1.39, "RPBE": -1.42, "BEEF-vdW": -1.45, "r²SCAN+rVV10": -1.42, "range": "0.06 eV, 4% of their mean size", "signs": "agree"}, "in_rev-vdW-DF2": {"move_off_the_site_Å": 0.43, "height_over_the_clean_face's_outermost_atoms_Å": 0.43, "nearest_neighbours_Å": {"Ir": [2.81, 2.81, 2.81, 2.81, 2.81, 2.82, 3.03, 3.03, 3.03]}, "bader_charge_e": 0.12, "largest_move_of_a_film_atom_Å": 0.05, "it_and_its_neighbours_Å": "Ag 0.00 0.00 0.43; Ir -2.78 -0.01 -0.01; Ir -1.39 -2.40 -0.01; Ir -1.38 2.41 -0.01; Ir 1.40 -2.40 -0.01; Ir 1.38 2.41 -0.01; Ir 2.78 -0.01 -0.01; Ir -1.34 0.78 -2.17; Ir 0.00 -1.55 -2.17; Ir 1.35 0.78 -2.17"}}, {"site_under_the_outermost_atoms_Å": 2.2, "the_guest_lies": "in the site", "formation_energy_eV": {"rev-vdW-DF2": 1.45, "RPBE": 1.52, "BEEF-vdW": 1.53, "r²SCAN+rVV10": 1.48, "range": "0.08 eV, 5% of their mean size", "signs": "agree"}, "energy_over_that_at_4.4_Å_eV": {"rev-vdW-DF2": -0.08, "RPBE": -0.1, "BEEF-vdW": -0.11, "r²SCAN+rVV10": -0.12, "range": "0.04 eV, 39% of their mean size", "signs": "agree"}, "in_rev-vdW-DF2": {"move_off_the_site_Å": 0.01, "height_over_the_clean_face's_outermost_atoms_Å": -2.19, "nearest_neighbours_Å": {"Ir": [2.75, 2.75, 2.75, 2.76, 2.76, 2.76, 2.76, 2.76, 2.76, 2.76, 2.76, 2.77]}, "bader_charge_e": 0.17, "largest_move_of_a_film_atom_Å": 0.08, "it_and_its_neighbours_Å": "Ag 0.00 0.00 -2.19; Ir -1.39 0.80 -4.43; Ir 1.39 0.80 -4.43; Ir 0.00 -1.61 -4.43; Ir 1.38 2.39 -2.17; Ir 2.76 0.00 -2.17; Ir -1.38 -2.39 -2.17; Ir -1.38 2.39 -2.17; Ir 1.38 -2.39 -2.17; Ir -2.76 0.00 -2.17; Ir -1.42 -0.82 0.04; Ir 1.42 -0.82 0.04; Ir 0.00 1.64 0.04"}}, {"site_under_the_outermost_atoms_Å": 4.4, "the_guest_lies": "in the site", "formation_energy_eV": {"rev-vdW-DF2": 1.53, "RPBE": 1.62, "BEEF-vdW": 1.64, "r²SCAN+rVV10": 1.6, "range": "0.11 eV, 7% of their mean size", "signs": "agree"}, "in_rev-vdW-DF2": {"move_off_the_site_Å": 0.01, "height_over_the_clean_face's_outermost_atoms_Å": -4.39, "nearest_neighbours_Å": {"Ir": [2.77, 2.77, 2.77, 2.77, 2.77, 2.77, 2.77, 2.77, 2.77, 2.77, 2.77, 2.77]}, "bader_charge_e": 0.13, "largest_move_of_a_film_atom_Å": 0.06, "it_and_its_neighbours_Å": "Ag 0.00 0.00 -4.39; Ir -1.38 2.39 -4.39; Ir -2.77 0.00 -4.39; Ir -1.38 -2.39 -4.39; Ir 1.38 2.39 -4.39; Ir 1.38 -2.39 -4.39; Ir 2.77 0.00 -4.39; Ir 0.00 -1.60 -6.66; Ir 1.38 0.80 -6.66; Ir -1.38 0.80 -6.66; Ir 1.38 -0.79 -2.12; Ir 0.00 1.59 -2.12; Ir -1.38 -0.79 -2.12"}}], "run_times": ["rev-vdW-DF2 single points on a crystal at several volumes in VASP, 2 runs (1 atoms): 347 to 359 s each on 16 vCPUs (AMD EPYC).", "RPBE single points on a crystal at several volumes in VASP, 2 runs (1 atoms): 27 to 35 s each on 16 vCPUs (AMD EPYC).", "BEEF-vdW single points on a crystal at several volumes in VASP, 2 runs (1 atoms): 226 to 414 s each on 16 vCPUs (AMD EPYC, Intel Xeon).", "r²SCAN+rVV10 single points on a crystal at several volumes in VASP, 2 runs (1 atoms): 80 to 118 s each on 16 vCPUs (AMD EPYC).", "a search with the learned potential PET-MAD, 4 runs (54 atoms): 47 to 58 s each on 16 vCPUs (AMD EPYC).", "rev-vdW-DF2 relaxation of a slab in VASP, with the learned potential PET-MAD choosing the steps, 5 runs (54 atoms): 699 to 1,068 s each on 16 vCPUs (AMD EPYC, Intel Xeon).", "rev-vdW-DF2 single point on a slab in VASP, with Bader's charges by critic2, 4 runs (54 atoms): 359 to 459 s each on 16 vCPUs (AMD EPYC, Intel Xeon).", "RPBE, BEEF-vdW and r²SCAN+rVV10 single points on a slab in VASP, 4 runs (54 atoms): 1,886 to 3,193 s each on 16 vCPUs (AMD EPYC).", "rev-vdW-DF2 test for spin in VASP, 4 runs (54 atoms): 1,264 to 1,530 s each on 16 vCPUs (AMD EPYC, Intel Xeon)."]}